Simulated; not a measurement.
{"formula": "MnGeAs2", "space_group": "I-42d", "property": "a magnetic insulator's quasiparticle gap, and each spin's band edges", "method": {"name": "spin-polarised G₀W₀, starting from the crystal as relaxed in r²SCAN", "program": "VASP 6.6.1; our DFT code", "settings": {"start": "r²SCAN+U"}, "as_run": ["The shifts are those of like states in self-consistent r²SCAN+U, at the edges' k-points and others near them in energy. That run has a U of 4 eV, starts from the collinear filling of the d orbitals, and tries no other."], "by_quantity": ["band gap, least direct gap: G₀W₀ from r²SCAN+U", "band gap: G₀W₀ from r²SCAN+U with spin–orbit coupling"], "spin_orbit_shift_from": {"band gap": "r²SCAN+U"}, "in_general": "One step of many-body perturbation theory corrects each spin's band edges, in the ground state's magnetic order. Multiplets and phonons are left out, as is spin–orbit coupling unless named. Against 15 magnets' measured, mostly optical gaps, G₀W₀ from r²SCAN missed by 0.35 eV on average. From HSE06 it was near for Mn²⁺, and otherwise 0.8–1.8 eV too wide. In one more, nearly gapless in r²SCAN, both were far too narrow. VASP calculates every self-energy. Our own scripts extrapolate its results in mesh and basis, carry the basis's effect from state to state by a fit, interpolate between k-points, and add spin–orbit shifts from r²SCAN+U, or else PBEsol+U.", "caveats": ["In tests on several magnets, a second GW code with other pseudopotentials gave gaps up to 0.6 eV wider or narrower, which the stated numerical error doesn't cover."]}, "caution": "Some of these results are doubtful; see the notes after them.", "structure": {"cell": {"a": 5.823, "c": 11.066}, "sites": [["Mn", "4a", 0, 0, 0], ["Ge", "4b", 0, 0, 0.5], ["As", "8d", 0.2619, 0.25, 0.125]], "relaxed_in": "r²SCAN", "starting_structure": "a calculated one from the Alexandria database"}, "values": {"band_gap_by_G₀W₀_from_r²SCAN+U_in_eV": 1.73, "least_direct_gap_within_one_spin_by_G₀W₀_from_r²SCAN+U_in_eV": 1.94, "splitting_of_the_conduction_edge_between_the_spins_by_G₀W₀_from_r²SCAN+U_in_eV": 0, "splitting_of_the_valence_edge_between_the_spins_by_G₀W₀_from_r²SCAN+U_in_eV": 0, "edges_in_opposite_spins_by_G₀W₀_from_r²SCAN+U": false, "band_gap_of_the_r²SCAN+U_run_from_which_G₀W₀_starts_in_eV": 1.29, "margin_from_the_conduction_edge_up_to_the_lowest_empty_d_level_by_G₀W₀_from_r²SCAN+U_in_eV": 1.82, "band_gap_by_G₀W₀_from_r²SCAN+U_with_spin–orbit_coupling_in_eV": 1.65, "splitting_of_the_conduction_edge_between_the_spins_by_G₀W₀_from_r²SCAN+U_with_spin–orbit_coupling_in_eV": 0, "margin_from_the_conduction_edge_up_to_the_lowest_empty_d_level_by_G₀W₀_from_r²SCAN+U_with_spin–orbit_coupling_in_eV": 1.84}, "notes_on_the_results": {"notes": ["G₀W₀ from r²SCAN+U, by VASP, on its structure and magnetic order from r²SCAN, with the screening's full dependence on frequency and without spin–orbit coupling or phonons. The start has a U of 3.5 eV on Mn, on which the result depends. G₀W₀'s self-energy takes that term's place.", "Band gap by G₀W₀: 1.73 eV, indirect, from Γ to the zone-boundary point k = (0, 0, 1). The least direct gap is 1.94 eV, at Γ. Here k is in the reciprocal axes of the conventional cell.", "By their charge within the atoms' spheres, the states at the top are 28% As p and 15% Mn d, and those at the bottom 15% Mn d, 13% As p and 11% Ge s. At the top and the bottom, most of the charge lies between the spheres. At the k-points that were calculated, the lowest empty level with 35% or more of its charge in d orbitals lies 1.82 eV above the bottom. It has 41% in them, with most on Mn. In r²SCAN+U that margin is 1.90 eV. The bands are mixed, so counting d levels from another share moves G₀W₀'s margin, to 1.51 eV from 30% and 2.49 eV from 50%. In these runs r²SCAN+U's own gap is 1.29 eV. The electrons' permittivity ε∞, in the RPA on r²SCAN+U's orbitals, is 12.0 on the finest mesh, and 13.5 on the one before. The quasiparticles' weights Z are 0.76 at the top and 0.76 at the bottom.", "Convergence: meshes of 4, 16 and 27 k-points, with the screening and the empty bands cut off at 100 eV, put the two edge states 1.68 eV apart. Extrapolating the mesh changes that by +0.02 eV, and extrapolating the basis by +0.03 eV. These steps are numerical, and only their sum is G₀W₀'s gap. The basis's effect was found on a coarse mesh, with cutoffs of up to 320 eV, and carried to these states by a fit on their orbitals. The gap's numerical error is about ±0.07 eV, mostly from the k-mesh.", "With spin–orbit coupling and the spins along c, the gap is 1.65 eV and the lowest empty d level lies 1.84 eV above the bottom. The shifts are those of like states in self-consistent r²SCAN+U, at the edges' k-points and others near them in energy. That run has a U of 4 eV, starts from the collinear filling of the d orbitals, and tries no other."], "on_the_method": {"caveats": ["The gap's numerical error is about ±0.07 eV, mostly from the k-mesh."], "uncertainty_of_the_calculation": {"band gap": "0.07 eV"}}}, "run_times": {"this_calculation": ["Our DFT code, r²SCAN single point with band energies (8 atoms, 200 k-points, bands at 5 k-points, spin-polarised): 18 s on 4 vCPUs (AMD EPYC)."]}}